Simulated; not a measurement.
{"formula": "PrCuSn", "space_group": "P6_3/mmc", "property": "electric field gradients and quadrupole couplings", "method": {"name": "r²SCAN", "program": "our DFT code", "known_error": "In our tests on 74 crystals, 83 quadrupole couplings of various elements lay typically 10% from the measured ones, and within 25% four times in five, though small ones can be far off."}, "notes": ["The gradients are for atoms at rest. Vzz is the tensor's principal value of largest size. A coupling is the size of eQVzz/h, for the isotope's tabulated quadrupole moment Q (Stone, IAEA, INDC(NDS)-0833, 2021).", "Spin–orbit coupling is left out, which can move the gradients at and beside Sn. In our tests it moved some heavy elements' by next to nothing, and Bi's in Bi₂Se₃ by over half.", "In our tests on five metals of lanthanides with 4f in the core, each relaxed in both codes, our DFT code's and VASP's gradients at atoms other than the lanthanide and Pt differed by up to a quarter, and small ones and their asymmetries by more.", "Any hyperfine field from the 4f moments of Pr is left out.", "The remaining notes are on the crystal's structure and ground state.", "Pr is calculated as trivalent, with its 4f electrons held in the core, so their moment and levels are left out. Its PAW file is pslibrary's, regenerated with an added f projector that was set by agreement with VASP.", "The ground state's values with spin–orbit coupling are our DFT code's without it, plus the changes that VASP finds in r²SCAN, since our DFT code can't add it with our PAW files that hold 4f electrons in the core."], "caution": "Some of these results are doubtful; see the notes after them.", "structure": {"cell": {"a": 4.532, "c": 8.159}, "sites": [["Pr", "2a", 0, 0, 0], ["Cu", "2c", "1/3", "2/3", 0.25], ["Sn", "2d", "1/3", "2/3", 0.75]], "relaxed_in": "r²SCAN", "starting_structure": "a calculated one from the Materials Project"}, "values": {"sites": {"Pr": {"Vzz_1e21_V_per_m2": null}, "Cu": {"Vzz_1e21_V_per_m2": 5.85, "asymmetry": 0.0, "Vzz_axis": "along c", "isotope": "63Cu", "quadrupole_coupling_size_MHz": 31.1, "highest_NQR_line_MHz": 15.6}, "Sn": {"Vzz_1e21_V_per_m2": -0.18, "asymmetry": 0.0}}}, "ground_state": {"method": "r²SCAN", "program": "our DFT code", "energy_above_hull_meV_per_atom": 0, "magnetic_order_without_4f_moments": "none"}, "notes_on_the_results": {"notes": ["In 10²¹ V/m², Vzz comes out as −2.23 (asymmetry 0.00) at Pr. That isn't given as a value, since the 4f electrons are frozen as a round shell, which leaves out their own gradient.", "By Löwdin's projections, Cu's d orbitals hold 9.75 electrons, and dxy + dx²−y² − (dxz + dyz)/2 − dz² is −0.05, with z along the axis of Vzz. These counts move charge from anions to cations, so they compare only between sites with like neighbours, and to about 0.03 electron. A positive imbalance makes Vzz more positive, but uneven p orbitals, which aren't counted, often outweigh it.", "At Sn, a coarser mesh of k-points may change the gradient by up to a quarter, or by 0.04 × 10²¹ V/m² where it is small."]}, "run_times": {"this_property": ["Our DFT code, r²SCAN single point with electric field gradients, 2 runs (6 atoms): 18 s (1,568 k-points) and 34 s (3,240 k-points) on 4 vCPUs (AMD EPYC).", "Our DFT code, r²SCAN single point (6 atoms, 726 k-points): 16 s on 4 vCPUs (AMD EPYC).", "Together these used 4.5 vCPU-minutes."]}}